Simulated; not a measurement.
{"formula": "Ti3Pd4As4", "space_group": "I-42m", "property": "spin–orbit splittings at the band edges", "method": {"name": "r²SCAN with spin–orbit coupling", "program": "dft", "known_error": "In our tests on 11 semiconductors with no atom heavier than tellurium, r²SCAN's split-off energies were typically 5% under the measured ones (in Carrier and Wei, arXiv:cond-mat/0403409), while its gaps are usually too narrow, and its spin splittings have had only one test against measurement (Sakano et al., arXiv:1205.3005)."}, "notes": ["The bands, and so the gap, were made self-consistent with spin–orbit coupling, with no atom moved.", "Coordinates of k are in the reciprocal axes of the conventional cell."], "caution": "The crystal's structure or ground state is in some doubt; see the notes after the results.", "structure": {"cell": {"a": 5.939, "c": 11.548}, "sites": [["Ti", "2a", 0, 0, 0], ["Ti", "4d", 0, 0.5, 0.25], ["Pd", "8i", 0.2437, 0.2437, 0.1282], ["As", "4c", 0, 0.5, 0], ["As", "4e", 0, 0, 0.256]], "relaxed_in": "r²SCAN", "starting_structure": "a calculated one from the Open Quantum Materials Database"}, "values": {"r²SCAN_gap_without_the_coupling_eV": 0.8, "r²SCAN_gap_with_the_coupling_eV": 0.76, "valence_top_at": "Γ", "conduction_bottom_at": "zone-boundary point k = (0, 0, 1)", "valence_split_off_energy_eV": 0.13, "valence_spin_splitting_meV": 0, "valence_spin_splitting_coefficient_α_eV_Å": 0.05, "conduction_spin_splitting_meV": 0, "conduction_spin_splitting_coefficient_α_eV_Å": "under 0.05"}, "ground_state": {"method": "r²SCAN", "program": "dft", "energy_above_hull_meV_per_atom": 80, "magnetic_order": "none"}, "notes_on_the_results": {"notes": ["Without the coupling, the valence edge at Γ has three levels within 7.9 meV. With it, the second pair of levels there lies 8.7 meV lower than the first, and the third 137 meV lower. That fits one threefold level which the crystal field has split, with a split-off energy of 132 meV, though the levels' orbitals weren't examined.", "Without the coupling, the conduction edge isn't a threefold level that lies clear of the other bands, so it gets no split-off energy.", "Spins at the valence edge: the band's two branches lie within 1 meV of each other. Near Γ they part by 2αk, with a linear coefficient α of 0.05 eV Å across [0 0 1] and next to nothing along it. The spins turn the opposite way to k as k goes round the point, in Dresselhaus's pattern. Their component along any one axis makes up at most 50% of their squared length, with each direction of k weighted by its splitting squared. Rashba's pattern makes up 0% of the spins' squared length, with the same weights.", "Spins at the conduction edge: the band's two branches lie within 1 meV of each other. Near the zone-boundary point k = (0, 0, 1) they have no splitting that is linear in k, or one with a coefficient under 0.05 eV Å.", "The remaining notes are on the crystal's structure and ground state.", "Another structure of this formula, one from OQMD in space group Pm, lies 78 meV per atom below the crystal.", "At its size, the gap in r²SCAN is typically 20 to 40% too narrow, by our tests, and can be under half the real one."]}, "run_times": {"this_property": ["r²SCAN+SOC single point with band energies (11 atoms, 75 k-points, with a search for the band edges over many further k-points): 25 s on 16 vCPUs (AMD EPYC)."]}}